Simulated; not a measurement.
{"property": "XPS core-level shifts at a defect", "host": "zircon, ZrSiO₄", "formula": "ZrSiO4", "space_group": "I4_1/amd", "defect": "Al on a site of Si", "symbol": "Al_Si(-1)", "charge": -1, "series": ["Core-level shifts of the host's atoms around a guest on a site of Si in zircon, ZrSiO₄"], "method": "Every value is calculated by DFT, and not measured, in the plane-wave PAW program VASP 6.6.1. The cell has 180 sites, on a lattice from r²SCAN in our DFT code, with one mean-value k-point, a cutoff of 410 eV and the PAW files Al_GW, O, Si_GW and Zr_sv. The start is the lowest state of this charge in an earlier search of many sites, shapes and spins, in r²SCAN and HSE06. Its relaxation is in the meta-GGA r²SCAN, as a closed shell. That state's bonds, charges and core levels are used to choose at most three atoms, within 5.5 Å of the defect. On that structure, r²SCAN, the screened hybrid HSE06 and the GGA PBEsol give each one's binding energy as the difference of two total energies (ΔSCF), without and with a whole core hole. Its electron leaves the cell, the valence electrons relax, and the atoms and the other core electrons are held. The hole has no spin, and there is no spin–orbit coupling. Such an energy holds a constant of the PAW file, so only its shift is given, from a reference in the same supercell. Our own code aligns each cell with the perfect one by its far atoms' core levels, and takes out the potential of a charged defect's images, as Kumagai and Oba's point charges (Phys. Rev. B 89, 195205) in the crystal's calculated static permittivity. Bader charges are from critic2, with the smooth valence density summed in the whole density's basins, so they can differ from all-electron ones. The warm-ups start from neutral atoms' density, which in a charged cell draws a harmless warning from VASP's mixer (BRMIX).", "definitions": "A positive shift is to a higher binding energy. It's that between two peaks of one sample, with one Fermi level, in the limit of few defects. A defect that moves the Fermi level also moves all the peaks together, which isn't counted. A charged defect's own potential is counted, with no screening by free carriers or by a nearby defect of the other sign. The initial-state part is from the Kohn–Sham core level in the ground state, and the screening part is the rest, which is negative where the electrons screen the hole better than at the reference. The final state is the one that an SCF with a closed shell reached, and there are no satellites, widths or intensities. Few atoms lie beside a dilute defect, so a shift doesn't show that its peak could be seen. A small v is a vacancy.", "lab_check": "This method missed its lab check, whose mark was a mean miss of 25%. On 36 shifts of a host's atom with one or two known bonds changed, r²SCAN's mean miss was 0.63 eV, or 56% of the measured shifts' mean size (59% in HSE06 and 52% in PBEsol). Of the 34 that were measured at 0.3 eV or more, it gave 33 the right sign and 1 almost no shift, but it gave the smaller shift of Si–H in silicon the wrong sign. All are lines of O, C, Si, Ge or As, so no metal's line was checked, and none was measured at a lone defect in a bulk crystal. They are of the same bond at a surface, at an interface or in a film, where its strain, screening and charge differ. Our shift was too large in 13 of the 14 where our defect was charged (mostly O–H), and too small in 15 of the 22 where it was neutral. On 6 shifts between two forms of a guest, mostly in heavily doped or implanted samples, r²SCAN's mean miss was 2.55 eV (89%), with every sign right. Most of that miss is from two shifts in SiO₂ between forms of opposite charge, which it made about 2.5 times too large.", "known_error": "In our tests in r²SCAN, a cell about twice as large moved 35 shifts at 16 charged defects by a mean 0.02 eV (1.5% of their mean size) and at most 0.08, and 12 shifts at 6 neutral ones by a mean 0.04 eV (6%) and at most 0.15, at a deep defect in silicon. A cutoff of 600 eV with harder PAW files for the light elements moved 20 shifts by a mean 0.01 eV (0.7%). Like atoms' core levels in the perfect cells differ by up to 0.04 eV, and mostly by under 0.01, so a shift of under 0.1 eV means little. Searching 61 defects again, with three times the random moves, found a lower state at 7 of their 183 stable charges (4%).", "notes": ["Al's own line isn't given, as this defect is the reference for Al's other forms in this crystal.", "In our tests on a few gas molecules, the frozen core of this PAW file for Si made Si 2p shifts about 10% larger than all-electron ΔSCF's in PySCF with bonds to F or Cl, and about 20% with bonds to O."], "lines": [{"line": "O 1s", "atom": "O2", "which": "the O whose bonds the defect changes most, or one of several such, which is on or near a site of its own, 1.7 Å from the nearest part of the defect", "neighbours_in_r²SCAN": "1 Al at 1.73 Å and 2 Zr at 2.04 to 2.20 Å", "Bader_charge_in_r²SCAN_e": -1.42, "against": "the line of O in the perfect crystal", "shift_eV": {"r²SCAN": -1.15, "HSE06": -1.18, "PBEsol": -1.09}, "agreement_between_methods": "The three methods agree on the sign. They span 0.09 eV, or 8% of their mean size.", "parts_in_r²SCAN_eV": {"initial_state": -0.97, "screening": -0.18}, "alignment_and_images_included_in_r²SCAN_eV": -0.26, "reference_sites_in_r²SCAN": [{"neighbours": "1 Si at 1.62 Å and 2 Zr at 2.13 to 2.28 Å", "Bader_charge_e": -1.48}]}, {"line": "Zr 3d", "atom": "Zr6", "which": "of the Zr at and around the defect, the one with the largest initial-state shift, which is on or near a site of its own, 3.0 Å from the nearest part of the defect", "neighbours_in_r²SCAN": "8 O at 2.14 to 2.30 Å", "Bader_charge_in_r²SCAN_e": 2.74, "against": "the line of Zr in the perfect crystal", "shift_eV": {"r²SCAN": -0.47, "HSE06": -0.49, "PBEsol": -0.44}, "agreement_between_methods": "The three methods agree on the sign. They span 0.05 eV, or 11% of their mean size.", "parts_in_r²SCAN_eV": {"initial_state": -0.47, "screening": 0.0}, "alignment_and_images_included_in_r²SCAN_eV": -0.25, "reference_sites_in_r²SCAN": [{"neighbours": "8 O at 2.13 to 2.28 Å", "Bader_charge_e": 2.75}]}, {"line": "Si 2p", "atom": "Si19", "which": "of the Si at and around the defect, the one with the largest initial-state shift, which is on or near a site of its own, 3.6 Å from the nearest part of the defect", "neighbours_in_r²SCAN": "4 O at 1.62 to 1.63 Å", "Bader_charge_in_r²SCAN_e": 3.18, "against": "the line of Si in the perfect crystal", "shift_eV": {"r²SCAN": -0.24, "HSE06": -0.25, "PBEsol": -0.24}, "agreement_between_methods": "The three methods agree on the sign. They span 0.01 eV, or 4% of their mean size.", "parts_in_r²SCAN_eV": {"initial_state": -0.24, "screening": 0.0}, "alignment_and_images_included_in_r²SCAN_eV": -0.25, "reference_sites_in_r²SCAN": [{"neighbours": "4 O at 1.62 Å", "Bader_charge_e": 3.19}]}], "structure_in_r²SCAN": {"shape": "One Al lies on a 4-fold site of Si, with 4 O at 1.73 Å.", "largest_force_eV_per_Å": 0.01, "triplet_above_the_closed_shell_at_this_structure_and_k_point_eV": 5.33, "nearest_and_most_shifted_atoms": {"columns": "atom, x, y and z (Å from the defect's middle), Bader charge (e), and initial-state shift (eV; O 1s, Si 2p and Zr 3d) from its own site in the perfect crystal, or for one of the defect's own atoms from its reference", "rows": ["Al1 0.000 0.000 0.000 +2.46 –", "O2 0.000 -1.263 -1.177 -1.42 -0.97", "O3 0.000 1.263 -1.177 -1.42 -0.97", "O4 -1.263 0.001 1.177 -1.42 -0.97", "O5 1.263 -0.001 1.177 -1.42 -0.97", "Zr6 0.000 0.000 2.978 +2.74 -0.47", "Zr7 0.000 0.000 -2.979 +2.74 -0.47", "O8 0.001 -2.108 2.585 -1.49 -0.28", "O9 -0.001 2.108 2.585 -1.49 -0.28", "O10 2.108 0.001 -2.585 -1.49 -0.28", "O11 -2.108 0.000 -2.585 -1.49 -0.28", "O12 3.303 -1.222 -0.424 -1.49 -0.26", "O13 1.223 3.303 0.423 -1.49 -0.26", "O14 -3.303 1.222 -0.424 -1.49 -0.26", "O15 -1.223 -3.303 0.424 -1.49 -0.26", "O16 3.304 1.223 -0.425 -1.49 -0.26", "Zr17 3.274 -0.001 1.527 +2.74 -0.47", "Zr18 -3.274 0.001 1.527 +2.74 -0.47", "Si19 -3.310 0.000 -1.492 +3.18 -0.24"]}, "primitive_cell_Å": ["3.3114 3.3114 2.9940", "-3.3114 -3.3114 2.9940", "3.3114 -3.3114 -2.9940"], "supercell_matrix": [[-3, -2, -2], [2, 0, -1], [0, -1, 2]], "nearest_image_Å": 13.8}, "run_times": ["r²SCAN relaxation in VASP, with core levels and a triplet's single point (180 atoms): 1,541 s on 16 vCPUs (AMD EPYC).", "r²SCAN relaxation of the perfect cell in VASP, with core levels (180 atoms): 726 s on 16 vCPUs (AMD EPYC).", "r²SCAN single point in VASP, and its Bader charges in critic2, 2 runs (180 atoms): 317 to 728 s each on 16 vCPUs (AMD EPYC, Intel Xeon).", "r²SCAN single points without a core hole and with each, in VASP, from a semilocal warm-up, 4 runs (180 atoms): 454 to 1,081 s each on 16 vCPUs (AMD EPYC).", "HSE06 single point without a core hole, in VASP, from a semilocal warm-up, 2 runs (180 atoms): 1,585 to 1,945 s each on 16 vCPUs (AMD EPYC).", "HSE06 single point with a core hole, in VASP, from a semilocal warm-up, 6 runs (180 atoms): 1,510 to 2,028 s each on 16 vCPUs (AMD EPYC, Intel Xeon).", "PBEsol single points without a core hole and with each, in VASP, from a semilocal warm-up, 4 runs (180 atoms): 409 to 969 s each on 16 vCPUs (AMD EPYC, Intel Xeon).", "PBEsol single point without a core hole, in VASP, from a semilocal warm-up (180 atoms): 254 s on 16 vCPUs (AMD EPYC)."]}